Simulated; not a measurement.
{"material": "amorphous SiO₂/largely crystalline HfO₂ with an oxide layer of 75% Y and 25% B", "family": "dipole layers between amorphous silica and largely crystalline hafnia", "design": {"dopant": "Y", "codopant": "B", "share": 25}, "added_cations_1e14_per_cm2": {"B": 1.81, "Y": 5.44}, "method": "Learned potentials made this structure. NEP89 quenched the two films, and PET-MAD relaxed them, and then, with every mass set to 25 u, melted the middle of the stack at 5000 K, held it at 3200 K for 4.5 ps, cooled it to 1400 K in 9 ps and then to 100 K, and relaxed it. r²SCAN at 500 eV (PAW, Γ point, dipole correction) then relaxed it for up to 12 steps, towards 0.12 eV/Å. Atoms tagged 0 stayed where the potentials put them, and those tagged 2 moved as one body. The undoped stacks' and crystalline oxides' values were calculated beforehand in the DFT code, with the same PAW files. A threshold shift is the vacuum step of a blank, which is the same stack with a layer of HfO₂, less this stack's.", "check_against_measurements": "This method missed its check: for six elements, differences between mean shifts were 0.32 V off, where 0.25 was allowed and predicting no change gives 0.44. That supports a large change's direction, and not its size. The other quantities are unchecked. No measured shift was compared for B. Measured with Y alone, in other stacks: −0.14 V for 0.1 nm of its oxide, and −0.22 V for 0.7 nm (Zheng et al., IEEE Transactions on Electron Devices, 2022).", "limits": "There is no silicon channel, gate metal or fixed charge, and the layer was put at the interface by hand. The potentials have no explicit long-range electrostatics. PET-MAD's energies favour large dipoles more than r²SCAN's do, so it probably exaggerates differences between layers. The slab's free faces can set its gap. The melt's height is fixed by an assumed volume for each oxide, which the added thickness mostly repeats.", "note": "This is one small glass. Its step scatters from glass to glass by 0.6 to 1.2 V, depending on the layer, so only the mean of many is a prediction. A state's shares are as the DFT code divides it among the atoms, and another division would give other shares.", "zero_of_the_shifts": "The blank only adds HfO₂ to HfO₂, which should shift nothing, yet its vacuum step lies 0.26 ± 0.05 V from that of the stack with no layer, for an unknown cause. So the zero of these shifts is unsure by about that much, and those from the blank were mostly more negative than the measured ones.", "threshold_shift_of_all_cells_V": {"mean": -0.289, "standard_error": 0.069, "cells": 127, "mean_from_the_stack_with_no_layer": -0.021}, "r2SCAN": {"vacuum_step_hafnia_less_silica_eV": -1.011, "slab_gap_eV": 4.583, "highest_filled_state_shares": {"Si": 0.0, "O": 0.95, "Hf": 0.05, "Y": 0.0, "B": 0.0}, "lowest_empty_state_shares": {"Si": 0.0, "O": 0.4, "Hf": 0.59, "Y": 0.0, "B": 0.0}, "threshold_shift_V": -0.906, "largest_force_left_eV_per_angstrom": 0.045, "dopants": {"B": {"effective_coordination_number": 2.5, "oxygen_bond_angstrom": 1.318, "share_of_its_oxygens_on_Si": 0.0, "share_of_its_oxygens_on_Hf": 0.8}, "Y": {"effective_coordination_number": 4.52, "oxygen_bond_angstrom": 2.215, "share_of_its_oxygens_on_Si": 0.38, "share_of_its_oxygens_on_Hf": 0.67}}, "Si_O_Si_bridges": 44, "oxygens_on_one_Si": 8, "O_O_bonds": 0}, "structure_from_the_learned_potentials": {"cell_angstrom": [10.5, 10.5, 29.0], "elements": "Si Si O O Si O Si O O O O O Si O O O Si O O O O Si O O Si O O O O O Si O O O O O O Si O O Si O O O Si O O O O O O Si O Si O O O Si O Si Si O Si Si Si Si Si O Si O Si O O O O Hf O Hf O O Hf O O Hf Hf Hf O Hf Hf O Hf O O O O O O O O Hf Hf O O O Hf Hf O Hf O O O O O Hf O O Hf Hf O O O Hf O O O O O Hf O O O Hf Hf O O O O Hf Hf Hf O O O O Y B O O O O O Y O Y Y O Y O O O B O Y O", "tags": "11101100101010010100111100111001100011101110011100100000011110100000011022212222111112112111122221212221221222112112221111211121112221221121212111111111111111111111", "positions_angstrom": [[9.927, 8.631, 11.19], [0.403, 6.204, 12.32], [9.272, 7.847, 9.959], [8.092, 8.083, 7.761], [0.24, 2.848, 9.107], [6.681, 7.559, 12.594], [3.524, 4.917, 7.786], [3.116, 3.634, 6.842], [3.714, 8.324, 10.275], [4.098, 6.416, 5.295], [6.278, 1.967, 12.088], [0.769, 2.7, 5.866], [1.096, 0.579, 10.992], [2.774, 8.664, 6.265], [2.64, 6.227, 7.428], [0.002, 4.346, 9.67], [5.498, 5.743, 5.927], [1.409, 0.36, 12.606], [1.29, 6.825, 5.339], [4.812, 10.078, 5.859], [5.892, 4.061, 10.616], [4.429, 3.462, 10.203], [0.619, 7.795, 11.928], [2.555, 0.375, 10.383], [6.309, 0.128, 6.053], [5.06, 5.32, 7.433], [8.041, 8.72, 14.742], [2.737, 6.74, 15.716], [3.505, 4.478, 9.336], [6.863, 2.955, 7.496], [2.055, 2.389, 6.822], [7.502, 1.786, 9.825], [1.82, 5.404, 12.075], [10.346, 6.828, 7.68], [1.585, 2.335, 8.38], [8.13, 5.674, 8.774], [4.298, 5.608, 13.172], [2.755, 10.307, 13.431], [5.058, 10.424, 10.788], [6.619, 6.899, 5.871], [3.059, 4.576, 12.799], [0.315, 1.922, 10.468], [6.411, 10.056, 13.052], [3.594, 10.123, 8.294], [2.75, 7.057, 6.034], [9.618, 5.831, 11.389], [8.31, 3.776, 11.08], [8.889, 9.1, 12.369], [6.418, 1.572, 5.294], [9.166, 7.465, 5.439], [6.688, 9.103, 17.982], [3.431, 10.082, 6.688], [10.021, 4.987, 5.928], [7.791, 7.989, 6.154], [2.642, 0.963, 6.324], [6.151, 4.342, 5.32], [6.517, 0.387, 7.638], [5.43, 0.572, 12.243], [0.066, 9.939, 10.534], [3.741, 9.869, 9.893], [6.981, 2.886, 10.953], [9.66, 3.036, 7.849], [9.058, 4.908, 10.188], [9.029, 7.041, 8.6], [10.364, 6.546, 6.069], [6.956, 3.012, 5.863], [6.589, 1.735, 8.523], [8.534, 3.008, 5.467], [9.867, 3.431, 6.274], [10.448, 6.118, 13.831], [7.476, 8.795, 13.191], [7.341, 9.453, 5.6], [5.945, 7.386, 23.7], [8.337, 9.135, 21.693], [3.137, 0.386, 23.648], [5.371, 3.805, 18.094], [5.616, 2.136, 21.889], [9.754, 0.382, 22.178], [5.944, 0.386, 23.7], [3.088, 9.137, 21.691], [0.122, 7.466, 18.272], [9.947, 0.495, 16.243], [1.728, 3.852, 19.804], [2.844, 2.089, 19.558], [0.223, 3.705, 18.367], [7.088, 9.135, 23.278], [1.835, 7.35, 19.615], [7.919, 2.088, 19.63], [4.503, 7.386, 22.174], [7.023, 1.507, 14.856], [2.771, 9.184, 19.513], [3.973, 9.362, 17.921], [6.801, 1.929, 17.764], [5.616, 5.635, 21.888], [3.087, 2.137, 21.691], [0.695, 0.383, 23.704], [3.087, 5.639, 21.691], [3.706, 5.018, 17.611], [8.385, 3.887, 23.652], [7.996, 5.677, 19.603], [1.84, 5.633, 23.278], [5.944, 3.887, 23.702], [0.365, 9.134, 21.89], [2.671, 4.236, 14.362], [7.09, 5.635, 23.279], [1.84, 2.134, 23.278], [4.42, 7.202, 19.899], [7.089, 2.135, 23.279], [0.695, 3.884, 23.706], [3.136, 3.886, 23.647], [9.299, 9.122, 18.095], [6.065, 6.013, 18.525], [8.337, 2.137, 21.694], [4.297, 5.46, 15.466], [10.476, 7.529, 16.215], [3.137, 7.386, 23.65], [9.752, 7.384, 22.179], [4.504, 3.887, 22.174], [4.226, 0.341, 20.019], [9.44, 4.06, 19.951], [6.949, 3.865, 19.487], [2.805, 5.514, 19.404], [0.365, 5.634, 21.892], [5.291, 0.051, 15.965], [4.25, 2.058, 18.09], [6.82, 7.44, 20.118], [0.364, 2.134, 21.893], [5.447, 0.291, 18.288], [4.243, 3.935, 19.984], [1.378, 2.061, 18.048], [0.696, 7.384, 23.703], [1.841, 9.132, 23.278], [9.753, 3.883, 22.179], [9.45, 7.376, 20.056], [8.386, 7.386, 23.653], [8.386, 0.384, 23.651], [6.848, 0.375, 19.839], [8.016, 9.161, 19.62], [4.504, 0.387, 22.175], [0.154, 0.333, 18.297], [5.615, 9.137, 21.888], [9.428, 0.326, 20.03], [8.337, 5.638, 21.694], [5.371, 7.167, 15.654], [8.607, 2.221, 16.237], [6.131, 0.77, 15.336], [5.006, 2.199, 9.239], [2.092, 10.079, 14.913], [10.074, 3.85, 16.413], [3.574, 3.46, 11.652], [3.486, 8.845, 13.284], [3.641, 8.676, 15.844], [5.758, 4.264, 16.188], [7.343, 7.581, 16.573], [10.354, 9.276, 15.03], [8.716, 6.288, 17.864], [0.894, 5.504, 15.592], [9.35, 2.093, 18.264], [4.05, 0.814, 13.124], [1.33, 9.176, 17.931], [5.697, 6.938, 19.469], [1.029, 5.569, 17.998], [4.616, 7.497, 12.055], [1.672, 0.35, 19.811]]}, "structure_after_r2SCAN": {"cell_angstrom": [10.5, 10.5, 29.0], "elements": "Si Si O O Si O Si O O O O O Si O O O Si O O O O Si O O Si O O O O O Si O O O O O O Si O O Si O O O Si O O O O O O Si O Si O O O Si O Si Si O Si Si Si Si Si O Si O Si O O O O Hf O Hf O O Hf O O Hf Hf Hf O Hf Hf O Hf O O O O O O O O Hf Hf O O O Hf Hf O Hf O O O O O Hf O O Hf Hf O O O Hf O O O O O Hf O O O Hf Hf O O O O Hf Hf Hf O O O O Y B O O O O O Y O Y Y O Y O O O B O Y O", "tags": "11101100101010010100111100111001100011101110011100100000011110100000011022212222111112112111122221212221221222112112221111211121112221221121212111111111111111111111", "positions_angstrom": [[9.984, 8.646, 11.123], [0.368, 6.146, 12.179], [9.266, 7.911, 9.911], [8.092, 8.083, 7.761], [0.235, 2.84, 9.099], [6.758, 7.535, 12.294], [3.524, 4.917, 7.786], [3.116, 3.634, 6.842], [3.668, 8.338, 10.241], [4.098, 6.416, 5.295], [6.274, 1.948, 12.044], [0.769, 2.7, 5.866], [1.133, 0.592, 10.937], [2.774, 8.664, 6.265], [2.64, 6.227, 7.428], [-0.012, 4.329, 9.659], [5.498, 5.743, 5.927], [1.406, 0.366, 12.542], [1.29, 6.825, 5.339], [4.812, 10.078, 5.859], [5.867, 4.032, 10.571], [4.419, 3.409, 10.137], [0.615, 7.762, 11.902], [2.611, 0.451, 10.365], [6.309, 0.128, 6.053], [5.06, 5.32, 7.433], [8.005, 8.586, 14.541], [2.673, 6.624, 15.453], [3.508, 4.478, 9.324], [6.863, 2.955, 7.496], [2.055, 2.389, 6.822], [7.515, 1.79, 9.808], [1.756, 5.319, 11.881], [10.346, 6.828, 7.68], [1.585, 2.335, 8.38], [8.13, 5.674, 8.774], [4.23, 5.536, 12.928], [2.753, 10.282, 13.338], [5.087, 10.426, 10.702], [6.619, 6.899, 5.871], [2.994, 4.497, 12.601], [0.293, 1.91, 10.45], [6.417, 9.994, 12.915], [3.594, 10.123, 8.294], [2.75, 7.057, 6.034], [9.567, 5.894, 11.24], [8.291, 3.785, 11.062], [8.949, 9.163, 12.286], [6.418, 1.572, 5.294], [9.166, 7.465, 5.439], [6.537, 8.934, 17.669], [3.431, 10.082, 6.688], [10.021, 4.987, 5.928], [7.791, 7.989, 6.154], [2.642, 0.963, 6.324], [6.151, 4.342, 5.32], [6.517, 0.387, 7.638], [5.434, 0.545, 12.168], [0.188, 9.9, 10.434], [3.742, 9.882, 9.877], [6.971, 2.884, 10.931], [9.66, 3.036, 7.849], [9.022, 4.89, 10.122], [9.029, 7.041, 8.6], [10.364, 6.546, 6.069], [6.956, 3.012, 5.863], [6.589, 1.735, 8.523], [8.534, 3.008, 5.467], [9.867, 3.431, 6.274], [10.357, 5.932, 13.647], [7.494, 8.748, 12.998], [7.341, 9.453, 5.6], [5.764, 7.232, 23.361], [8.156, 8.981, 21.354], [2.956, 0.231, 23.309], [5.238, 3.623, 17.776], [5.435, 1.982, 21.55], [9.573, 0.228, 21.839], [5.763, 0.232, 23.362], [2.907, 8.982, 21.352], [-0.011, 7.316, 17.978], [9.844, 0.365, 15.919], [1.572, 3.697, 19.493], [2.688, 1.942, 19.222], [0.077, 3.554, 18.069], [6.908, 8.981, 22.939], [1.684, 7.202, 19.304], [7.765, 1.923, 19.29], [4.322, 7.232, 21.835], [6.82, 1.486, 14.639], [2.597, 9.048, 19.2], [3.846, 9.186, 17.656], [6.65, 1.771, 17.46], [5.435, 5.481, 21.549], [2.906, 1.983, 21.352], [0.514, 0.228, 23.365], [2.906, 5.485, 21.352], [3.564, 4.837, 17.273], [8.204, 3.732, 23.313], [7.828, 5.513, 19.278], [1.66, 5.479, 22.94], [5.764, 3.733, 23.363], [0.184, 8.98, 21.552], [2.626, 4.125, 14.149], [6.909, 5.481, 22.94], [1.659, 1.979, 22.94], [4.262, 7.012, 19.561], [6.908, 1.98, 22.94], [0.514, 3.73, 23.368], [2.955, 3.731, 23.308], [9.15, 8.958, 17.75], [5.919, 5.852, 18.191], [8.156, 1.982, 21.355], [4.224, 5.325, 15.213], [10.403, 7.346, 15.939], [2.956, 7.232, 23.311], [9.572, 7.229, 21.84], [4.323, 3.732, 21.835], [4.048, 0.202, 19.699], [9.273, 3.898, 19.63], [6.791, 3.702, 19.173], [2.656, 5.361, 19.079], [0.184, 5.479, 21.553], [5.156, -0.059, 15.726], [4.099, 1.895, 17.759], [6.654, 7.289, 19.786], [0.183, 1.98, 21.555], [5.297, 0.132, 18.0], [4.083, 3.779, 19.646], [1.232, 1.919, 17.719], [0.516, 7.229, 23.364], [1.661, 8.978, 22.939], [9.572, 3.729, 21.84], [9.281, 7.228, 19.726], [8.205, 7.232, 23.314], [8.205, 0.23, 23.312], [6.685, 0.214, 19.532], [7.862, 9.002, 19.282], [4.323, 0.233, 21.837], [0.008, 0.195, 17.976], [5.434, 8.982, 21.549], [9.254, 0.177, 19.683], [8.156, 5.483, 21.355], [5.311, 7.036, 15.31], [8.541, 2.103, 15.882], [5.965, 0.725, 15.14], [5.009, 2.175, 9.178], [2.068, 9.995, 14.788], [9.99, 3.702, 16.102], [3.522, 3.327, 11.534], [3.49, 8.828, 13.135], [3.595, 8.528, 15.593], [5.693, 4.142, 15.905], [7.255, 7.403, 16.282], [10.322, 9.116, 14.792], [8.598, 6.096, 17.555], [0.858, 5.342, 15.373], [9.204, 1.953, 17.924], [4.058, 0.784, 13.049], [1.177, 9.038, 17.627], [5.541, 6.775, 19.133], [0.907, 5.416, 17.715], [4.649, 7.46, 11.927], [1.498, 0.219, 19.495]]}, "run_times": ["melt and quench of 2 cells with the learned potential PET-MAD, 64 runs (164 atoms): 1,966 to 5,581 s each on 4 vCPUs (AMD EPYC, Intel Xeon).", "r²SCAN relaxation, 127 runs (164 atoms): 121 to 955 s each on 16 vCPUs (AMD EPYC, Intel Xeon).", "HSE06 single point, 4 runs (164 atoms): 541 to 671 s each on 16 vCPUs (AMD EPYC)."]}